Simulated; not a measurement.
{"formula": "Mo2Ru5GaB2", "space_group": "P4/mbm", "property": "Bader charges", "method": {"name": "r²SCAN, with Bader's analysis of the density", "program": "our DFT code", "known_error": "In our tests on over 100 crystals, our DFT code's and VASP's mean charges of an element differed by 0.01 e in the median, and by about 0.3 e at most, in perchlorates, where our DFT code's match a calculation with all the electrons."}, "notes": ["Sites are numbered by element in the order of the structure's list, and are given only where an element's atoms differ by 0.05 e or more.", "A Bader charge is not an oxidation state: in a salt it's usually smaller, and in an alloy it also counts how the atoms share the space.", "Our own script averages the atoms' charges, and gives any maximum of the density on a bond between two like atoms of a non-metal or metalloid to those atoms.", "Electrons between the atoms, as in an electride, count as an atom's unless the density has a maximum there."], "structure": {"cell": {"a": 9.259, "c": 2.891}, "sites": [["Mo", "4g", 0.1783, 0.6783, 0], ["Ru", "2c", 0, 0.5, 0.5], ["Ru", "8j", 0.0673, 0.2163, 0.5], ["Ga", "2a", 0, 0, 0], ["B", "4g", 0.3749, 0.8749, 0]], "relaxed_in": "r²SCAN", "starting_structure": "a calculated one from the Alexandria database"}, "values": {"mean_charges_e": {"Mo": 0.9, "Ru": -0.39, "Ga": 0.43, "B": -0.15}, "charges_of_unlike_sites_e": {"Ru1": -0.28, "Ru2": -0.42}, "mean_basin_volumes_Å3": {"Mo": 13.4, "Ru": 14.6, "Ga": 10.8, "B": 6.6}}, "ground_state": {"method": "r²SCAN", "program": "our DFT code", "energy_above_hull_meV_per_atom": 0, "magnetic_order": "none"}, "run_times": {"this_property": ["Our DFT code, r²SCAN single point with Bader charges (20 atoms, 352 k-points): 20 s on 16 vCPUs (AMD EPYC)."]}}